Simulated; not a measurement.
{"material": "amorphous SiO₂/largely crystalline HfO₂ with an oxide layer of 75% Pr and 25% P", "family": "dipole layers between amorphous silica and largely crystalline hafnia", "design": {"dopant": "Pr", "codopant": "P", "share": 25}, "added_cations_1e14_per_cm2": {"P": 1.81, "Pr": 5.44}, "method": "Learned potentials made this structure. NEP89 quenched the two films, and PET-MAD relaxed them, and then, with every mass set to 25 u, melted the middle of the stack at 5000 K, held it at 3200 K for 4.5 ps, cooled it to 1400 K in 9 ps and then to 100 K, and relaxed it. r²SCAN in our DFT code at 500 eV (PAW, Γ point, dipole correction) then relaxed it for up to 12 steps, towards 0.12 eV/Å. Atoms tagged 0 stayed where the potentials put them, and those tagged 2 moved as one body. The undoped stacks' and crystalline oxides' values were calculated beforehand in our DFT code, with the same PAW files. A threshold shift is the vacuum step of a blank, which is the same stack with a layer of HfO₂, less this stack's. The learned potential is poor for open 4f shells, so it melted La in place of Pr, and only the DFT relaxation tells the two apart. There Pr is trivalent, with its 4f electrons held in the core, so their levels are left out of the gap. In trials with P alone, no chain of bonds joined the silica to the hafnia in 3 of 16 cells. The shift of such a cell is that of two separate faces with the oxide between them, and not of a bonded gate stack.", "check_against_measurements": "This method missed its check: for six elements, differences between mean shifts were 0.32 V off, where 0.25 was allowed and predicting no change gives 0.44. That supports a large change's direction, and not its size. The other quantities are unchecked. No measured shift was compared for P. No measured shift was compared for Pr.", "limits": "There is no silicon channel, gate metal or fixed charge, and the layer was put at the interface by hand. The potentials have no explicit long-range electrostatics. PET-MAD's energies favour large dipoles more than r²SCAN's do, so it probably exaggerates differences between layers. The slab's free faces can set its gap. The melt's height is fixed by an assumed volume for each oxide, which the added thickness mostly repeats.", "note": "This is one small glass. Its step scatters from glass to glass by 0.6 to 1.2 V, depending on the layer, so only the mean of many is a prediction. A state's shares are as our DFT code divides it among the atoms, and another division would give other shares.", "caution": "Some of these results are doubtful; see the notes after them.", "zero_of_the_shifts": "The blank only adds HfO₂ to HfO₂, which should shift nothing, yet its vacuum step lies 0.26 ± 0.05 V from that of the stack with no layer, for an unknown cause. So the zero of these shifts is unsure by about that much, and those from the blank were mostly more negative than the measured ones.", "threshold_shift_of_all_cells_V": {"mean": -0.484, "standard_error": 0.085, "cells": 127, "mean_from_the_stack_with_no_layer": -0.223}, "r2SCAN": {"vacuum_step_hafnia_less_silica_eV": -2.483, "slab_gap_eV": 3.628, "highest_filled_state_shares": {"O": 0.95, "Si": 0.04, "Hf": 0.0, "P": 0.0, "Pr": 0.02}, "lowest_empty_state_shares": {"O": 0.41, "Si": 0.0, "Hf": 0.59, "P": 0.0, "Pr": 0.0}, "threshold_shift_V": 1.517, "largest_force_left_eV_per_angstrom": 0.842, "dopants": {"P": {"effective_coordination_number": 3.96, "oxygen_bond_angstrom": 1.554, "share_of_its_oxygens_on_Si": 0.0, "share_of_its_oxygens_on_Hf": 0.62}, "Pr": {"effective_coordination_number": 4.88, "oxygen_bond_angstrom": 2.387, "share_of_its_oxygens_on_Si": 0.58, "share_of_its_oxygens_on_Hf": 0.29}}, "Si_O_Si_bridges": 42, "oxygens_on_one_Si": 12, "O_O_bonds": 0}, "HSE06_on_that_structure": {"vacuum_step_hafnia_less_silica_eV": -2.658, "slab_gap_eV": 4.632}, "structure_from_the_learned_potentials": {"cell_angstrom": [10.5, 10.5, 30.0], "elements": "O Si Si Si O O O Si O O O O O O O Si O O Si Si O O Si O O Si O O Si O Si O Si O Si O O O Si O O O O O Si Si O O O Si O O O O Si O O Si O O O O O Si O Si O Si Si Si O O O O Hf O O O Hf Hf O Hf O Hf Hf O O Hf O O O O Hf O O O O Hf Hf O O O Hf O O Hf O O O O Hf O Hf Hf O O Hf Hf Hf O O O O O O O O O Hf O O Hf Hf Hf Hf O O O O Hf O O O O O P Pr O Pr O O O Pr O O O Pr O Pr O P O Pr O O O", "tags": "0001010110010101001110110111000101111000000100001001010101111010110001011212121111122222121211121222222211212221121212112122121111212212112221111111111111111111111111", "positions_angstrom": [[7.743, 0.365, 5.708], [9.655, 6.299, 8.326], [7.18, 1.645, 6.583], [8.863, 0.637, 14.118], [1.966, 5.513, 5.91], [2.634, 3.895, 9.851], [10.245, 7.582, 7.541], [2.407, 9.53, 10.496], [4.866, 3.763, 12.175], [6.762, 8.245, 5.513], [7.498, 1.3, 8.161], [1.062, 10.422, 10.962], [8.402, 5.485, 7.676], [6.68, 3.02, 13.803], [0.429, 5.288, 8.248], [7.963, 0.968, 11.061], [3.124, 0.401, 6.934], [3.268, 7.054, 7.672], [9.95, 6.237, 11.316], [1.532, 3.836, 11.026], [7.743, 10.2, 14.749], [9.973, 4.476, 5.956], [7.713, 3.306, 15.017], [5.121, 9.118, 12.944], [5.882, 6.712, 7.501], [8.14, 6.011, 13.633], [8.486, 0.698, 12.535], [7.146, 10.252, 10.314], [1.796, 0.036, 7.804], [5.55, 1.588, 6.383], [4.544, 6.226, 8.259], [2.504, 8.237, 11.443], [3.195, 3.532, 8.35], [9.309, 6.56, 9.861], [3.56, 4.082, 13.149], [9.259, 1.048, 10.099], [8.894, 7.229, 14.402], [1.057, 1.199, 8.698], [6.973, 10.341, 8.71], [4.412, 6.795, 5.374], [4.245, 4.676, 7.876], [9.366, 8.758, 5.522], [4.045, 2.17, 8.459], [8.408, 4.786, 14.758], [7.913, 9.271, 6.102], [8.308, 4.665, 6.279], [7.144, 5.593, 5.475], [2.264, 9.379, 8.85], [2.228, 3.388, 12.46], [2.872, 6.86, 6.094], [5.365, 10.351, 8.352], [4.736, 6.466, 9.814], [7.734, 9.245, 7.751], [3.72, 10.413, 10.97], [6.051, 6.814, 5.889], [3.63, 3.234, 14.545], [7.751, 3.126, 6.253], [5.918, 2.555, 12.455], [10.342, 7.612, 11.993], [2.858, 10.462, 13.507], [0.711, 5.206, 11.199], [1.903, 3.441, 7.338], [6.897, 3.414, 16.407], [0.908, 4.65, 6.816], [0.532, 2.596, 10.854], [4.206, 10.383, 12.55], [0.64, 10.018, 6.833], [0.274, 8.526, 6.342], [4.538, 0.976, 7.501], [0.358, 1.164, 10.157], [1.712, 7.989, 5.704], [8.796, 5.521, 12.236], [6.143, 5.795, 18.988], [2.248, 5.855, 22.805], [10.01, 2.31, 20.469], [10.221, 2.36, 22.598], [9.587, 8.838, 18.549], [2.249, 9.356, 22.808], [4.708, 2.354, 20.441], [4.799, 5.865, 20.516], [8.601, 2.452, 18.939], [9.927, 5.892, 20.478], [0.834, 5.836, 18.935], [3.714, 9.354, 24.205], [6.379, 0.611, 23.103], [7.494, 2.362, 22.806], [4.966, 5.86, 22.621], [6.379, 7.609, 23.104], [2.788, 1.32, 16.7], [5.009, 0.608, 24.578], [6.384, 9.373, 19.041], [7.825, 4.111, 24.622], [10.355, 9.382, 20.463], [6.116, 4.074, 20.902], [0.813, 4.133, 20.998], [7.491, 9.361, 22.808], [3.761, 0.481, 19.892], [3.714, 2.354, 24.205], [8.971, 2.359, 24.186], [10.263, 7.61, 24.553], [7.823, 0.612, 24.621], [10.22, 5.858, 22.598], [3.713, 5.854, 24.203], [4.966, 9.36, 22.622], [0.892, 7.55, 20.919], [2.105, 0.913, 18.523], [2.566, 7.604, 24.622], [8.871, 2.152, 14.845], [2.566, 4.104, 24.621], [5.01, 7.606, 24.579], [1.134, 0.604, 23.086], [8.821, 4.141, 20.768], [2.163, 7.478, 19.173], [1.134, 4.104, 23.083], [3.588, 4.063, 20.933], [2.566, 0.604, 24.626], [7.445, 4.097, 19.295], [8.971, 5.858, 24.186], [2.151, 4.192, 19.507], [3.381, 5.749, 19.077], [10.265, 4.106, 24.554], [8.85, 7.622, 20.535], [10.262, 0.609, 24.554], [5.01, 4.108, 24.58], [6.132, 7.56, 20.928], [4.967, 2.361, 22.622], [6.128, 0.707, 20.939], [6.608, 6.49, 13.485], [4.983, 9.412, 20.523], [3.718, 7.836, 20.388], [2.249, 2.353, 22.808], [7.4, 7.469, 19.056], [1.134, 7.605, 23.084], [8.97, 9.359, 24.186], [7.392, 0.77, 19.099], [7.493, 5.86, 22.806], [0.933, 2.53, 19.01], [8.892, 0.405, 20.37], [7.824, 7.609, 24.62], [6.379, 4.11, 23.104], [10.219, 9.359, 22.598], [0.827, 0.683, 20.96], [0.272, 0.413, 17.532], [8.31, 0.073, 17.404], [3.439, 2.775, 18.764], [9.681, 9.862, 17.338], [1.789, 1.6, 14.617], [7.54, 7.526, 17.052], [6.476, 8.4, 14.982], [2.621, 7.713, 17.26], [1.558, 6.892, 15.231], [1.581, 9.438, 19.213], [1.06, 8.568, 13.467], [4.036, 7.646, 15.214], [3.352, 5.642, 13.181], [3.369, 5.452, 16.342], [4.532, 3.426, 16.663], [6.059, 2.404, 18.893], [4.655, 6.99, 11.936], [10.448, 0.229, 14.122], [2.945, 6.886, 15.956], [5.075, 1.232, 12.802], [9.635, 6.661, 16.492], [8.672, 5.711, 18.743], [6.952, 2.256, 11.226], [9.983, 8.975, 16.153]]}, "structure_after_r2SCAN": {"cell_angstrom": [10.5, 10.5, 30.0], "elements": "O Si Si Si O O O Si O O O O O O O Si O O Si Si O O Si O O Si O O Si O Si O Si O Si O O O Si O O O O O Si Si O O O Si O O O O Si O O Si O O O O O Si O Si O Si Si Si O O O O Hf O O O Hf Hf O Hf O Hf Hf O O Hf O O O O Hf O O O O Hf Hf O O O Hf O O Hf O O O O Hf O Hf Hf O O Hf Hf Hf O O O O O O O O O Hf O O Hf Hf Hf Hf O O O O Hf O O O O O P Pr O Pr O O O Pr O O O Pr O Pr O P O Pr O O O", "tags": "0001010110010101001110110111000101111000000100001001010101111010110001011212121111122222121211121222222211212221121212112122121111212212112221111111111111111111111111", "positions_angstrom": [[7.743, 0.365, 5.708], [9.655, 6.299, 8.326], [7.18, 1.645, 6.583], [9.106, 0.85, 13.909], [1.966, 5.513, 5.91], [2.634, 3.9, 9.836], [10.245, 7.582, 7.541], [2.523, 9.603, 10.467], [4.924, 3.843, 11.977], [6.762, 8.245, 5.513], [7.498, 1.3, 8.161], [1.188, 10.487, 10.986], [8.402, 5.485, 7.676], [6.828, 3.245, 13.549], [0.429, 5.288, 8.248], [7.997, 1.027, 10.946], [3.124, 0.401, 6.934], [3.268, 7.054, 7.672], [10.018, 6.325, 11.306], [1.523, 3.881, 10.992], [8.148, 10.388, 14.73], [9.973, 4.476, 5.956], [7.844, 3.371, 14.802], [5.28, 9.264, 12.939], [5.882, 6.712, 7.501], [8.317, 6.16, 13.715], [8.459, 0.778, 12.433], [7.155, 10.269, 10.306], [1.796, 0.036, 7.804], [5.55, 1.588, 6.383], [4.544, 6.226, 8.259], [2.662, 8.345, 11.46], [3.195, 3.532, 8.35], [9.3, 6.55, 9.865], [3.659, 4.215, 12.965], [9.326, 0.992, 10.037], [9.106, 7.357, 14.51], [1.057, 1.199, 8.698], [6.973, 10.341, 8.71], [4.412, 6.795, 5.374], [4.245, 4.676, 7.876], [9.366, 8.758, 5.522], [4.045, 2.17, 8.459], [8.354, 4.928, 14.816], [7.913, 9.271, 6.102], [8.308, 4.665, 6.279], [7.144, 5.593, 5.475], [2.264, 9.379, 8.85], [2.285, 3.491, 12.414], [2.872, 6.86, 6.094], [5.365, 10.351, 8.352], [4.747, 6.489, 9.809], [7.734, 9.245, 7.751], [3.834, 10.5, 10.929], [6.051, 6.814, 5.889], [3.772, 3.459, 14.403], [7.751, 3.126, 6.253], [6.032, 2.69, 12.264], [10.405, 7.732, 11.901], [3.059, 10.609, 13.515], [0.76, 5.276, 11.159], [1.903, 3.441, 7.338], [7.027, 3.12, 16.161], [0.908, 4.65, 6.816], [0.519, 2.637, 10.851], [4.36, 10.516, 12.502], [0.64, 10.018, 6.833], [0.274, 8.526, 6.342], [4.538, 0.976, 7.501], [0.407, 1.189, 10.169], [1.712, 7.989, 5.704], [8.962, 5.615, 12.338], [6.685, 6.896, 18.886], [2.814, 6.975, 22.624], [10.581, 3.429, 20.251], [10.787, 3.479, 22.417], [10.187, 9.849, 18.361], [2.815, 10.475, 22.627], [5.254, 3.447, 20.26], [5.323, 7.0, 20.352], [9.148, 3.626, 18.726], [10.509, 6.97, 20.325], [1.31, 6.953, 18.737], [4.281, 10.474, 24.024], [6.945, 1.731, 22.922], [8.06, 3.482, 22.625], [5.532, 6.98, 22.44], [6.945, 8.729, 22.922], [3.445, 1.952, 16.672], [5.576, 1.728, 24.397], [6.994, 10.508, 18.852], [8.391, 5.231, 24.441], [10.851, 10.47, 20.288], [6.659, 5.196, 20.808], [1.43, 5.231, 20.731], [8.058, 10.48, 22.627], [4.297, 1.561, 19.814], [4.28, 3.473, 24.024], [9.537, 3.479, 24.005], [10.83, 8.729, 24.372], [8.389, 1.732, 24.44], [10.786, 6.978, 22.417], [4.28, 6.974, 24.022], [5.532, 10.479, 22.441], [1.466, 8.637, 20.753], [2.651, 1.925, 18.453], [3.132, 8.723, 24.44], [9.11, 2.395, 14.519], [3.133, 5.224, 24.44], [5.576, 8.725, 24.397], [1.701, 1.724, 22.905], [9.39, 5.213, 20.678], [2.678, 8.581, 19.01], [1.701, 5.224, 22.902], [4.148, 5.152, 20.61], [3.132, 1.724, 24.445], [7.969, 5.212, 19.261], [9.537, 6.978, 24.004], [2.718, 5.294, 19.095], [3.89, 6.936, 18.984], [10.831, 5.226, 24.373], [9.432, 8.743, 20.4], [10.828, 1.729, 24.373], [5.576, 5.228, 24.398], [6.699, 8.697, 20.778], [5.533, 3.481, 22.441], [6.718, 1.842, 20.752], [6.816, 6.727, 13.482], [5.601, 10.551, 20.346], [4.308, 9.024, 20.128], [2.815, 3.473, 22.626], [7.94, 8.588, 18.929], [1.7, 8.725, 22.902], [9.536, 10.478, 24.005], [7.965, 1.922, 18.705], [8.06, 6.979, 22.625], [1.429, 3.57, 18.744], [9.461, 1.508, 20.01], [8.391, 8.729, 24.439], [6.945, 5.23, 22.923], [10.786, 10.479, 22.417], [1.367, 1.79, 20.776], [0.932, 1.304, 17.08], [8.976, 1.077, 17.144], [3.95, 3.721, 18.569], [10.286, 10.777, 17.086], [2.056, 1.789, 14.633], [7.999, 8.455, 16.98], [6.772, 8.65, 14.879], [2.874, 8.43, 17.036], [1.837, 7.316, 15.148], [2.089, 10.527, 19.053], [1.153, 8.868, 13.278], [4.468, 7.473, 15.364], [3.516, 5.774, 13.052], [3.092, 5.8, 16.771], [4.855, 3.844, 16.379], [6.611, 3.578, 18.749], [4.856, 7.142, 11.901], [10.698, 0.547, 13.759], [3.115, 7.221, 16.028], [5.236, 1.366, 12.694], [10.148, 7.534, 16.522], [9.203, 6.784, 18.671], [7.025, 2.349, 11.016], [10.56, 9.765, 15.989]]}, "notes_on_the_results": {"known_limit": "Where our DFT code holds a lanthanide's 4f shell in the core, it uses pslibrary's PAW files with an added f projector. That projector was set by agreement with VASP, so a repeat in VASP isn't wholly independent. "}, "run_times": ["melt and quench of 2 cells with the learned potential PET-MAD, 64 runs (166 atoms): 2,110 to 5,185 s each on 4 vCPUs (AMD EPYC, Intel Xeon).", "r²SCAN relaxation in our DFT code, 127 runs (166 atoms): 153 to 1,042 s each on 16 vCPUs (AMD EPYC, Intel Xeon).", "HSE06 single point in our DFT code, 4 runs (166 atoms): 473 to 722 s each on 16 vCPUs (AMD EPYC)."]}